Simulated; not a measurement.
{"formula": "U5Ge4", "space_group": "P6_3/mcm", "property": "electric field gradients and quadrupole couplings", "method": {"name": "r²SCAN", "program": "dft", "known_error": "In our tests on 74 crystals, none a known magnet or with a U, 83 quadrupole couplings lay typically 10% from the measured ones, but small ones can be far off, and in four salts with nearly degenerate d orbitals Fe's Mössbauer splittings were mostly 1.6 to 3 times too large."}, "notes": ["The gradients are for atoms at rest. Vzz is the tensor's principal value of largest size. A coupling is the size of eQVzz/h, for the isotope's tabulated quadrupole moment Q (Stone, IAEA, INDC(NDS)-0833, 2021). A site's number counts its element's sites in the structure's order.", "Spin–orbit coupling is left out, which can move the gradients at and beside U. In our tests it moved some heavy elements' by next to nothing, and Bi's in Bi₂Se₃ by over half.", "The gradients are those of the magnetic state, whose order, uneven filling of the orbitals or slight distortion can give a site a gradient or an asymmetry that the structure's symmetry forbids. Where it makes a site's atoms differ, the largest is given. An NQR line leaves out the hyperfine field of that order, which would split it.", "The remaining notes are on the crystal's structure and ground state.", "A partly filled 5f shell has several states in r²SCAN, and a calculation can end in one that is up to 0.1 eV per atom above the lowest, with another gap and another ranking of the magnetic orders. In our tests, r²SCAN's volumes for metals with moments on uranium ran from 4% too small to 7% too large.", "DFT can miss strong correlation in the 5f bands of uranium, so the real states at the Fermi level may be quite different.", "r²SCAN can give a metal moments that are too large, or that the real one lacks, and can choose the wrong order."], "caution": "Some of these results are doubtful; see the notes after them.", "structure": {"cell": {"a": 8.955, "c": 5.995}, "sites": [["U", "4d", "1/3", "2/3", 0], ["U", "6g", 0.2781, 0, 0.25], ["Ge", "2b", 0, 0, 0], ["Ge", "6g", 0.6208, 0, 0.25]], "relaxed_in": "r²SCAN", "starting_structure": "a calculated one from the Materials Project"}, "values": {"sites": {"U1": {"Vzz_1e21_V_per_m2": null}, "U2": {"Vzz_1e21_V_per_m2": null}, "Ge1": {"Vzz_1e21_V_per_m2": 13.5, "asymmetry": 0.0, "Vzz_axis": "along c (towards a neighbouring Ge)", "isotope": "73Ge", "quadrupole_coupling_size_MHz": 64.1, "highest_NQR_line_MHz": 10.7}, "Ge2": {"Vzz_1e21_V_per_m2": -0.7, "asymmetry": 0.9, "Vzz_axis": "along c", "isotope": "73Ge", "quadrupole_coupling_size_MHz": 3.34, "highest_NQR_line_MHz": 0.517}}}, "ground_state": {"method": "r²SCAN", "program": "dft", "energy_above_hull_meV_per_atom": 0, "magnetic_order": "ferromagnetic"}, "notes_on_the_results": {"notes": ["In 10²¹ V/m², Vzz comes out as +56.3 (asymmetry 0.00) at U1 and +8.92 (asymmetry 0.22) at U2. That isn't given as a value, since the f shell may be partly filled, and this calculation can't be relied on for which of its orbitals are filled.", "By Löwdin's projections, Ge1's p orbital along the axis of Vzz holds 0.77 electrons, and the two across it 0.94 each on average; Ge2's p orbital along the axis of Vzz holds 0.96 electrons, and the two across it 0.92 each on average. These counts move charge from anions to cations, so they compare only between sites with like neighbours, and to about 0.03 electron. In our tests an imbalance of under 0.2 electron followed the gradient poorly.", "Where the asymmetry is near 1, Vzz's sign and axis say little.", "The remaining notes are on the crystal's structure and ground state.", "The ground state's moments on uranium are the spins alone, without the orbital moments that spin–orbit coupling brings. The real moments on uranium, and their order, may be quite different, and in many such metals they vanish.", "Spin–orbit coupling takes the ground state's density of states at the Fermi level from 0.85 to 1.14 per eV per atom. So large a change may come from a sharp peak, and is then unreliable."]}, "run_times": {"this_property": ["r²SCAN single point with electric field gradients, 2 runs (18 atoms, spin-polarised): 98 s (539 k-points) and 2.0 min (324 k-points) on 16 vCPUs (AMD EPYC).", "r²SCAN single point (18 atoms, 324 k-points, spin-polarised): 2.1 min on 16 vCPUs (AMD EPYC).", "Together these used 91 vCPU-minutes."]}}